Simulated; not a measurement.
{"material": "Pm-3m LaAlO₃(110) on Fm-3m Ni(100)", "what": "A dielectric film's permittivity, and the inverse capacitance of its ideal interface, calculated in r²SCAN+rVV10", "check_against_measurements": "The interface capacitance from this method failed its check against measurements, so it is only an ideal, abrupt interface's and shouldn't be taken for a real device's. On six measured capacitors it did worse than guessing, being about 60 m²/F too low for two of amorphous Al₂O₃, for which sapphire stood in, and from 7 too low to 9 too high for the others. The permittivities were far better than guessing, but also missed the bars that were set beforehand: the static one through a few crystals with soft modes, and the electronic one narrowly.", "cell": {"method": "Both lattices are from r²SCAN+rVV10 in VASP, and the electrode is strained to fit the film. This is the pair's smallest fit, whose faces needn't be those that would grow. The learned potential PET-MAD, with D3's dispersion, relaxed 32 placings and chose the endings and how the two lie. The potential has no spin, so it held the electrode rigid, with stand-ins for any Fe or Co. r²SCAN+rVV10 in our DFT code then relaxed the stack to 0.01 eV/Å, within any symmetry that it nearly had, and with the electrode's last 3 Å held where that potential left it. In DFT the electrode started as a ferromagnet. It wasn't searched for unstable modes, and nothing tests whether the two would react.", "film": {"bulk_lattice_lengths_A": [3.775, 3.775, 3.775], "atoms": 120, "thickness_between_outer_atoms_A": 20.9, "plane_at_the_interface_before_relaxing": "3 O"}, "electrode": {"bulk_lattice_lengths_A": [3.469, 3.469, 3.469], "atoms": 60, "thickness_between_outer_atoms_A": 8.9, "plane_at_the_interface_before_relaxing": "10 Ni", "strain_in_the_plane": "+3.2% and −2.7%"}, "shortest_distance_across": "1.92 Å, from the electrode's Ni to the film's O"}, "definitions": "The permittivity is along the film's normal. For a film of thickness t, 1/C per area is t/(ε ε₀) plus this one interface's inverse capacitance, and a capacitor's other interface adds its own. t counts from where the film would begin if all its atoms had the density of its middle, and each Å by which that plane is moved into the film adds 11.29/ε m²/F. A negative value only means that the film acts thinner than t. The added oxide thickness is the same quantity in Å of SiO₂. The electrode's imperfect screening is included. A small part of that, the Fermi level's rise within its bands, was worked out from its levels outside the program. Here t counts from 1.08 Å above the electrode's highest atom. Our DFT code's own output counts t from the input's dielectric_boundary, midway between the two sides, and lacks that small part, so it prints another value.", "with_relaxed_ions": {"method": "r²SCAN+rVV10, with electrons drawn in by a charged sheet over the film. The ions relax in its field, at 0 K, with the film free along its normal and in shear but clamped in its plane. Constant forces cancel those that the first relaxation left.", "program": "our DFT code", "no_value": "It ran out of memory."}, "with_frozen_ions": {"method": "r²SCAN+rVV10, on 5×3 k-points with 0.15 eV of Gaussian smearing. A charged sheet over the film draws in 3×10¹² electrons per cm², and the values come from a straight line through the potential's change in the film. The ions are frozen.", "program": "Our DFT code (PAW, 500 eV)", "known_error": "The permittivity was 5% too high on average, against 36 measured crystals. This inverse capacitance wasn't compared with measurements. A k-mesh twice as fine moved it by up to 0.3 m²/F on ten electrodes. VASP repeated it within 0.5 on five of the six stacks that had a value in both codes.", "moment_of_the_cell_bohr_magnetons": 43.8, "errors_from_the_lines_bend_and_any_leak_alone": {"permittivity": 0.01, "inverse_capacitance_m2_per_F": 0.07}, "electronic_permittivity": 4.47, "inverse_interface_capacitance_m2_per_F": -0.3, "added_oxide_thickness_A": -0.1}, "bulk_crystal": {"method": "The dielectric response of the film's bulk crystal in r²SCAN+rVV10, along the film's normal, at 0 K and in a fixed cell", "program": "our DFT code", "known_error": "Against measurements, the electronic value was 5% too high on average (41 crystals). The static one was a median of 5% off (43), but up to 60% too high where a mode is soft, and over three times too high in rutile.", "pressure_at_this_lattice_GPa": 0.5, "static_permittivity": 29.5, "electronic_permittivity": 4.48}, "structure": {"about": "As relaxed above. The first 120 atoms are the film's.", "cell_in_the_plane_A": [[0.0, 5.338], [-11.325, 0.0]], "symbols": "O La Al O O O La Al O O O La Al O O O La Al O O O La Al O O O La Al O O O La Al O O O La Al O O O La Al O O O La Al O O O La Al O O O La Al O O O La Al O O O La Al O O O La Al O O O La Al O O O La Al O O O La Al O O O La Al O O O La Al O O O La Al O O O La Al O O O La Al O O O La Al O O Ni Ni Ni Ni Ni Ni Ni Ni Ni Ni Ni Ni Ni Ni Ni Ni Ni Ni Ni Ni Ni Ni Ni Ni Ni Ni Ni Ni Ni Ni Ni Ni Ni Ni Ni Ni Ni Ni Ni Ni Ni Ni Ni Ni Ni Ni Ni Ni Ni Ni Ni Ni Ni Ni Ni Ni Ni Ni Ni Ni", "positions_A": "-5.70 1.70 37.05; -7.58 2.68 36.12; -5.70 0.22 35.98; -7.58 5.26 36.15; -5.69 3.99 34.88; -5.70 1.27 34.52; -7.58 5.36 33.36; -5.70 2.73 33.38; -7.58 2.75 33.38; -5.70 1.48 31.94; -5.69 4.14 32.12; -7.58 2.72 30.69; -5.70 5.40 30.69; -7.58 5.38 30.70; -5.70 4.02 29.41; -5.70 1.34 29.30; -7.58 0.05 28.02; -5.69 2.72 28.02; -7.58 2.73 28.01; -5.69 1.42 26.65; -5.69 4.09 26.72; -7.58 2.72 25.35; -5.70 0.05 25.35; -7.58 0.06 25.37; -5.71 4.03 24.05; -5.71 1.36 23.97; -7.58 0.05 22.68; -5.69 2.73 22.68; -7.58 2.71 22.64; -5.65 1.44 21.27; -5.68 4.11 21.39; -7.58 2.71 20.05; -5.70 5.38 19.99; -7.58 0.11 20.09; -5.83 3.96 18.76; -5.76 1.30 18.49; -7.57 5.37 17.32; -5.70 2.78 17.34; -7.61 2.64 17.07; -5.64 4.20 16.18; -1.92 1.70 37.05; -3.81 2.68 36.12; -1.92 0.22 35.98; -3.81 5.26 36.14; -1.92 3.98 34.89; -1.92 1.26 34.51; -3.81 5.36 33.36; -1.92 2.73 33.38; -3.81 2.75 33.39; -1.92 1.50 31.92; -1.92 4.15 32.13; -3.81 2.72 30.69; -1.92 5.40 30.69; -3.81 5.39 30.70; -1.92 3.99 29.43; -1.92 1.32 29.28; -3.81 0.05 28.02; -1.92 2.72 28.02; -3.81 2.73 28.03; -1.92 1.46 26.61; -1.92 4.12 26.75; -3.81 2.73 25.35; -1.92 0.05 25.34; -3.81 0.05 25.34; -1.92 3.99 24.09; -1.92 1.32 23.93; -3.81 0.06 22.67; -1.92 2.73 22.67; -3.80 2.73 22.70; -1.93 1.48 21.22; -1.92 4.16 21.43; -3.83 2.72 19.99; -1.93 5.39 19.98; -3.83 5.38 19.96; -1.90 3.95 18.82; -1.93 1.26 18.49; -3.80 5.38 17.20; -1.91 2.77 17.45; -3.83 2.70 17.49; -1.91 4.04 16.18; -9.47 1.70 37.05; -11.36 2.68 36.12; -9.47 0.22 35.98; -11.36 5.27 36.14; -9.47 3.99 34.88; -9.46 1.27 34.52; -0.03 5.36 33.36; -9.47 2.73 33.38; -11.36 2.74 33.39; -9.47 1.48 31.94; -9.47 4.14 32.12; -0.03 2.72 30.69; -9.47 5.40 30.69; -0.03 5.39 30.70; -9.47 4.01 29.41; -9.46 1.34 29.30; -0.03 0.05 28.02; -9.47 2.72 28.02; -0.03 2.72 28.02; -9.47 1.43 26.64; -9.48 4.10 26.73; -0.03 2.72 25.35; -9.47 0.06 25.35; -0.03 0.06 25.34; -9.45 4.01 24.06; -9.46 1.35 23.96; -0.03 0.06 22.67; -9.47 2.73 22.68; -0.04 2.72 22.69; -9.50 1.46 21.27; -9.49 4.12 21.41; -11.34 2.73 20.02; -9.45 5.39 20.00; -11.34 0.07 19.98; -9.36 3.95 18.80; -9.39 1.29 18.50; -11.37 5.38 17.30; -9.47 2.81 17.37; -11.32 2.67 17.48; -9.53 4.34 16.26; -1.68 0.96 6.00; -1.11 4.70 7.73; -1.67 0.96 9.47; -1.11 4.70 11.19; -1.67 1.02 12.90; -1.14 4.78 14.59; -3.94 2.03 6.00; -3.38 0.43 7.73; -3.95 2.03 9.46; -3.37 0.44 11.18; -3.96 2.09 12.89; -3.38 0.50 14.47; -2.81 4.17 6.00; -2.24 2.56 7.73; -2.81 4.17 9.46; -2.24 2.58 11.17; -2.82 4.16 12.90; -2.23 2.56 14.73; -7.34 0.96 6.00; -6.77 4.70 7.73; -7.34 0.96 9.47; -6.79 4.69 11.21; -7.36 0.96 12.98; -6.76 4.74 14.62; -6.21 3.10 6.00; -5.64 1.50 7.73; -6.22 3.10 9.47; -5.66 1.50 11.19; -6.24 3.08 12.94; -5.59 1.48 14.58; -5.08 5.23 6.00; -4.51 3.63 7.73; -5.09 5.24 9.47; -4.52 3.64 11.18; -5.06 5.23 12.89; -4.51 3.63 14.64; -9.61 2.03 6.00; -9.04 0.43 7.73; -9.60 2.02 9.48; -9.03 0.41 11.23; -9.57 1.99 12.98; -9.09 0.39 14.74; -8.47 4.17 6.00; -7.91 2.56 7.73; -8.48 4.16 9.47; -7.91 2.56 11.21; -8.45 4.13 12.99; -7.81 2.40 14.93; -0.55 3.10 6.00; -11.30 1.50 7.73; -0.53 3.10 9.47; -11.28 1.50 11.21; -0.54 3.12 12.92; -11.32 1.48 14.56; -10.74 5.23 6.00; -10.17 3.63 7.73; -10.73 5.23 9.47; -10.15 3.62 11.22; -10.75 5.21 12.93; -10.20 3.53 14.64"}, "run_times": ["structure search with the learned potential PET-MAD and D3 (180 atoms): 367 s on 16 vCPUs (AMD EPYC).", "r²SCAN+rVV10 relaxation of the stack in our DFT code (180 atoms): 3,162 s on 32 vCPUs (AMD EPYC).", "r²SCAN+rVV10 gating of the stack in our DFT code, with no result, 2 runs: 1,660 to 6,888 s each on 60 vCPUs (Intel Xeon).", "r²SCAN+rVV10 gating of the stack with frozen ions in our DFT code (180 atoms): 4,072 s on 60 vCPUs (Intel Xeon).", "r²SCAN+rVV10 dielectric response of the bulk crystal in our DFT code (5 atoms): 20 s on 16 vCPUs (AMD EPYC)."]}